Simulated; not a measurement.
{"fragment": "cyclo[CH(CH3)CH2CH2CH2CH2]", "formula": "C6H12", "face": "Pt(111)", "about": "Part of a network of reactions for the thermal atomic layer deposition of Pt on itself. The slab was cut from the crystal at rev-vdW-DF2's lattice (a = 3.954 Å), and is 6.8 Å thick, with its lowest 50% of atoms held. In rev-vdW-DF2's tests of this slab with Cl, CO and an adatom, a finer k-mesh than the energies' moved an energy of adsorption by up to 0.02 eV (1.5%), a wider cell (where the site was the same) by 0.03 eV (1.7%), and more held layers by 0.04 eV (2.7%), where the percentages are of those energies' mean size.", "method": "Plane-wave PAW DFT. rev-vdW-DF2 made the structures and vibrations, from starts that learned potentials proposed, and r²SCAN+rVV10, optB88-vdW and RPBE are single points on those structures. optB88-vdW is close kin to rev-vdW-DF2, so their agreement shows little, and RPBE has no dispersion, so it binds large fragments too weakly. A star marks what is adsorbed. Each fragment is alone in its cell on a clean face, where a film that grows is crowded and rough. Energies are electronic, with no zero-point energy unless they say so. The slab is Pt76, with its lowest 38 atoms held, in a cell of 1.29 nm² by 25 Å, with a dipole correction. Its k-mesh is 2×2 shifted for structures and 3×3 shifted for energies, which are extrapolated from a Gaussian smearing of 0.2 eV. Each energy had a search for lower electronic states. rev-vdW-DF2's also tested for a magnet, and the other methods have spin only where it found one. Free molecules and solids were relaxed in rev-vdW-DF2 too, in cells and meshes of their own, and each method has one cutoff for them and the slab. Atoms count as bonded within 1.22 times the sum of their covalent radii plus 0.1 Å, and hollows of different stacking aren't told apart. Wavenumbers are with the slab held still, so by the reduced mass the stretch of a bond to one of its atoms is too low, by up to about half where that atom is much the lighter.", "search": "The learned potential PET-MAD relaxed 112 starts, which were made by docking it at random sites. It then tried 96 changes to the lowest. Another learned potential relaxed 144 more starts. DFT relaxed 4 of the proposed structures.", "known_errors": ["Against 9 binding energies of H, O and small molecules on Ru, Rh and Ir, derived from measurements, the mean absolute error was 0.33 eV (29% of the mean size) in rev-vdW-DF2, 0.49 (43%) in r²SCAN+rVV10, 0.33 (29%) in optB88-vdW and 0.29 (25%) in RPBE. In rev-vdW-DF2, all of them were too strong. RPBE's error is mostly that of NH₃ and two alkanes, which it binds too weakly or not at all. In rev-vdW-DF2, 7 differences between them of over 0.2 eV (0.61 on average) were 25% off, and 100% had the right sign. So rev-vdW-DF2 missed our pass mark (0.2 eV and 25%, with differences under 50% off and 85% right in sign). Trends between faces are barely tested. No measured case had a halogen, a precursor or a large ligand, or was on Mo or a compound.", "A random 75 early fragments were searched again, about three times as hard and from another seed. In rev-vdW-DF2 that found a state over 0.1 eV lower (3% of a mean formation energy) in 6 of them, by at most 0.8 eV. The larger ones among them had had about 50 to 65 starts on PET-MAD, where later ones have 112."], "adsorption_energy_eV": {"reaction": "cyclo[CH(CH3)CH2CH2CH2CH2](g) → cyclo[CH(CH3)CH2CH2CH2CH2]*", "rev-vdW-DF2": -0.78, "r²SCAN+rVV10": -0.98, "optB88-vdW": -0.89, "RPBE": 0.35, "range": "1.33 eV, 177% of their mean size (0.20 eV without RPBE)", "signs": "differ, but only by RPBE's"}, "formation_energy_eV": {"reaction": "6 CH4(g) → cyclo[CH(CH3)CH2CH2CH2CH2]* + 6 H2(g)", "rev-vdW-DF2": 3.22, "r²SCAN+rVV10": 3.58, "optB88-vdW": 3.14, "RPBE": 5.21, "range": "2.07 eV, 55% of their mean size (0.44 eV without RPBE)", "signs": "agree"}, "desorption": {"about": "Whole, by detailed balance with an ideal gas, assuming that every collision sticks with no barrier, on 15 sites a nm². It may react sooner. The adsorbate's atoms vibrate harmonically on a rigid slab, with imaginary modes and those under 50 cm⁻¹ raised to that, which understates the entropy of what is loosely bound.", "°C": [200, 300, 400], "rev-vdW-DF2_zero_point_change_on_adsorbing_eV": -0.08, "free_energy_of_adsorption_at_10_Pa_eV": {"rev-vdW-DF2": [0.41, 0.66, 0.92], "r²SCAN+rVV10": [0.22, 0.47, 0.72], "optB88-vdW": [0.31, 0.56, 0.81]}, "log10_rate_constant_per_s": {"rev-vdW-DF2": [8.3, 9.7, 10.7], "r²SCAN+rVV10": [6.2, 8.0, 9.3], "optB88-vdW": [7.2, 8.8, 10.0], "range": [2.1, 1.7, 1.4]}, "unbound_at_this_structure_or_too_weakly_bound_for_a_rate_in": ["RPBE"]}, "in_rev-vdW-DF2": {"bonded": "no bond to the slab", "bonds_to_the_slab_Å": "none, and the nearest contact is 2.00 Å", "own_bonds_Å": {"C1–C5": 1.51, "C5–H6": 1.15, "C5–C7": 1.53, "C7–C10": 1.54, "C10–C13": 1.55, "C5–C16": 1.53, "C13–C16": 1.54}, "bader_charge_e": 0.11, "bader_charges_e": {"C1": 0.02, "C5": 0.04, "C7": 0.03, "C10": 0.02, "C13": 0.02, "C16": 0.03}, "work_function_eV": {"clean": 5.95, "with_it": 5.33}, "largest_move_of_a_slab_atom_Å": 0.02, "wavenumbers_cm-1": "33 46 52 94 100 105 139 200 237 299 436 519 613 711 783 828 871 893 895 916 971 976 1021 1077 1093 1141 1147 1176 1187 1211 1224 1244 1246 1275 1308 1355 1389 1401 1413 1427 1429 1435 2311 2676 2697 2908 2913 2920 2957 2958 2982 2984 2985 2997", "poses_and_their_eV_above_it_on_the_structures_mesh": [["no bond to the slab", 0.0], ["no bond to the slab", 0.04]], "structure_Å": "C1 0.00 0.00 3.55; H2 -0.06 0.08 4.65; H3 0.40 0.95 3.16; H4 -1.02 -0.11 3.16; C5 0.87 -1.17 3.15; H6 0.89 -1.20 2.00; C7 2.33 -1.13 3.59; H8 2.91 -0.35 3.07; H9 2.36 -0.90 4.67; C10 2.86 -2.55 3.32; H11 3.34 -2.58 2.31; H12 3.64 -2.86 4.03; C13 1.62 -3.47 3.33; H14 1.70 -4.30 4.06; H15 1.50 -3.96 2.33; C16 0.41 -2.56 3.60; H17 -0.51 -2.89 3.08; H18 0.18 -2.52 4.68"}, "run_times": ["a search for a fragment's poses with the learned potential PET-MAD (94 atoms): 594 s on 16 vCPUs (AMD EPYC).", "relaxations with a learned potential, and not DFT (94 atoms): 15 s on one shared H100.", "rev-vdW-DF2 relaxation of a slab, 5 runs (76 to 94 atoms): 85 to 677 s each on 16 vCPUs (AMD EPYC, Intel Xeon).", "rev-vdW-DF2 single point on a slab, with a search for lower electronic states, 3 runs (76 to 94 atoms): 26 to 1,089 s each on 16 vCPUs (AMD EPYC, Intel Xeon).", "r²SCAN+rVV10 single point on a slab, with a search for lower electronic states, 2 runs (76 to 94 atoms): 201 to 317 s each on 16 vCPUs (AMD EPYC).", "optB88-vdW single point on a slab, with a search for lower electronic states, 2 runs (76 to 94 atoms): 74 to 106 s each on 16 vCPUs (AMD EPYC).", "RPBE single point on a slab, with a search for lower electronic states, 2 runs (76 to 94 atoms): 82 to 88 s each on 16 vCPUs (AMD EPYC, Intel Xeon).", "rev-vdW-DF2 force constants of an adsorbate by finite differences in the DFT code, 3 runs (94 atoms): 998 to 2,468 s each on 16 vCPUs (AMD EPYC, Intel Xeon)."]}